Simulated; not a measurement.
{"formula": "Sr3In2F12", "space_group": "P4/mbm", "property": "refractive index and optical absorption", "method": {"name": "r²SCAN by independent particles, moved to HSE06's gap, without excitons, local fields, phonons or spin–orbit coupling", "program": "dft", "known_error": "In our tests on 54 crystals with direct gaps over 1.2 eV, it missed the refractive index measured below the gap by 3% on average, while Abbe numbers were about a quarter too high, and absorption near the edge was often only half the measured."}, "notes": ["The onsets rest on HSE06's gap, which is too narrow in such halides, and leave out excitons, which lower a real edge and so take back part of that error. In our tests on five, that gap lay from 1.5 eV under the measured edge of absorption to 0.3 above it.", "The remaining notes are on the crystal's structure and ground state.", "The gap of a halide in r²SCAN is typically 25 to 35% too narrow, by our tests."], "values": {"refractive_index_at_long_wavelengths": 1.52, "electronic_permittivity": 2.31, "refractive_index_at_589_nm": 1.53, "refractive_index_at_589_nm_by_polarisation": {"across c": 1.53, "along c": 1.54}, "birefringence_at_long_wavelengths": 0.011, "birefringence_at_589_nm": 0.011, "abbe_number": 93, "onset_of_direct_absorption_at_1_per_μm_eV": 7.27, "onset_above_band_gap_eV": 0.15, "onset_of_direct_absorption_at_10_per_μm_eV": 8.12, "direct_absorption_at_589_nm_per_μm": 0, "efficiency_of_an_ideal_solar_cell_0.5_μm_thick_by_direct_absorption_percent": 0.0}, "structure": {"cell": {"a": 9.121, "c": 5.453}, "sites": [["Sr", "2a", 0, 0, 0], ["Sr", "4h", 0.1786, 0.6786, 0.5], ["In", "4g", 0.3647, 0.8647, 0], ["F", "4f", 0, 0.5, 0.2384], ["F", "4g", 0.1949, 0.6949, 0], ["F", "16l", 0.0587, 0.2162, 0.264]], "relaxed_in": "r²SCAN", "starting_structure": "a calculated one from the Open Quantum Materials Database"}, "ground_state": {"method": "r²SCAN", "program": "dft", "energy_above_hull_meV_per_atom": 16, "magnetic_order": "none"}, "notes_on_the_results": {"notes": ["Every transition is moved up by 1.41 eV, which makes the least direct gap 7.15 eV, as in HSE06. The band gap in HSE06 is 7.12 eV, and without phonons nothing is absorbed between the two.", "The transition across r²SCAN's least direct gap, at Γ, is forbidden or nearly so: its Kane energy 2|p|²/m is under 0.01 eV. The first transition at that point whose mean Kane energy is 1 eV or more lies 0.08 eV higher.", "Some polarisation reaches 1 per μm at 7.25 eV, and at 7.46 eV all of them do, a spread of 0.21 eV. By axis, it is first reached at 7.25 eV across c and 7.46 eV along c.", "Up to 14 eV, the mean ε₂, smoothed by 0.1 eV, has peaks of 0.91 at 9.5 eV and 2.8 at 12.5 eV."]}, "run_times": {"this_property": ["HSE06 single point with band energies (34 atoms, 12 k-points, bands at 4 k-points): 20 s on 16 vCPUs (AMD EPYC).", "r²SCAN single point with independent-particle optics (34 atoms, 45 k-points, 275 bands, k·p interpolation between the k-points): 2.1 min on 4 vCPUs (Intel Xeon).", "r²SCAN single point with independent-particle optics (34 atoms, 45 k-points, 1 k-point for the optics, 98 empty bands): 40 s on 4 vCPUs (Intel Xeon).", "Together these used 16 vCPU-minutes."]}}